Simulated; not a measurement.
{"series": "Capture at the levels of As_O in wurtzite ZnO", "what_changes": "the charge", "about": "These values are gathered from the members' own records, and the series may have further members that aren't given here. A pair of members is compared in the methods that have both. The methods disagree on it if two put it in opposite orders, each by more than any stated margin, and it's otherwise too close to tell if one is within that margin. Signs are counted likewise. A percentage is null where the mean size is within the margin. Agreement between methods doesn't show that they're right.", "quantities": [{"quantity": "the level above the valence band, in eV", "methods_and_checks": ["DFT, in supercells of 120 to 224 sites, with the screened hybrid HSE06, r²SCAN with 1/ε∞ of exact exchange (DD-r²SCAN), the middle-range hybrid HISS and plain r²SCAN. Each has its own band edges and its own curves, along the line between the two charges' minima. A small v is a vacancy. HSE06's levels passed their lab check, missing 55 measured ones, mostly in Si, Ge and GaN, by 0.13 eV on average (10% of the gap), while HISS's and r²SCAN's failed it. HSE06's differences within a host missed by 0.14 eV, nearly their own mean size, its only three in oxides were about 0.4 eV too shallow, and no gate oxide or silicon nitride was checked."], "members": [{"member": "(+4/+3)", "note": "+4 is never the stable charge. Its own record has further notes. In As_O(+4), As has left its site. In As_O(+3), As has left its site. It's outside the gap in r²SCAN. The search for starts, in HSE06 or r²SCAN, met a state well under its own lowest As_O(+4), at this charge or another, in which the host had rearranged further or another defect had formed. That state wasn't taken as a start. The search for starts, in HSE06 or r²SCAN, met a state well under its own lowest As_O(+3), at this charge or another, in which the host had rearranged further or another defect had formed. That state wasn't taken as a start.", "HSE06": 0.45, "DD-r²SCAN": 0.92, "HISS": 0.91, "r²SCAN": -0.35}, {"member": "(+3/+2)", "note": "+2 is never the stable charge. Its own record has further notes. In As_O(+3), As has left its site. The search for starts, in HSE06 or r²SCAN, met a state well under its own lowest As_O(+3), at this charge or another, in which the host had rearranged further or another defect had formed. That state wasn't taken as a start.", "HSE06": 1.29, "DD-r²SCAN": 1.63, "HISS": 1.82}, {"member": "(+1/0)", "HSE06": 1.35, "DD-r²SCAN": 1.76, "HISS": 1.82}, {"member": "(0/-1)", "HSE06": 1.97, "DD-r²SCAN": 2.43, "HISS": 2.51, "r²SCAN": 1.14}]}, {"quantity": "the mean of the two charges' relaxation energies, in eV", "methods_and_checks": ["DFT, in supercells of 120 to 224 sites, with the screened hybrid HSE06, r²SCAN with 1/ε∞ of exact exchange (DD-r²SCAN), the middle-range hybrid HISS and plain r²SCAN. Each has its own band edges and its own curves, along the line between the two charges' minima. A small v is a vacancy. These missed their lab check: 20 in HSE06, mostly in GaN, were too large by 0.17 eV on average (53% of their mean), as an offset and not a factor, though changes within a host were good to 28%."], "members": [{"member": "(+4/+3)", "note": "+4 is never the stable charge. Its own record has further notes. In As_O(+4), As has left its site. In As_O(+3), As has left its site. r²SCAN's rests on an extended curve.", "HSE06": 0.92, "DD-r²SCAN": 0.98, "HISS": 1.02, "r²SCAN": 0.79}, {"member": "(+3/+2)", "note": "+2 is never the stable charge. Its own record has further notes. In As_O(+3), As has left its site. HSE06's, DD-r²SCAN's, HISS's and r²SCAN's rest on an extended curve.", "HSE06": 1.85, "DD-r²SCAN": 1.95, "HISS": 2.09, "r²SCAN": 1.49}, {"member": "(+1/0)", "HSE06": 0.65, "DD-r²SCAN": 0.7, "HISS": 0.75, "r²SCAN": 0.51}, {"member": "(0/-1)", "HSE06": 0.63, "DD-r²SCAN": 0.66, "HISS": 0.71}]}, {"quantity": "the classical barrier to capturing an electron, in eV, where the level is in the gap and the curves give one under 2.5", "methods_and_checks": ["DFT, in supercells of 120 to 224 sites, with the screened hybrid HSE06, r²SCAN with 1/ε∞ of exact exchange (DD-r²SCAN), the middle-range hybrid HISS and plain r²SCAN. Each has its own band edges and its own curves, along the line between the two charges' minima. A small v is a vacancy. These missed their lab check: half of 16 in HSE06 were 0.12 to 2.3 eV where the measured activation energy is under 0.09, so a high one doesn't show that the real capture is slow."], "members": [{"member": "(+4/+3)", "note": "+4 is never the stable charge. Its own record has further notes. In As_O(+4), As has left its site. In As_O(+3), As has left its site. HSE06's, DD-r²SCAN's and HISS's rest on an extended curve."}, {"member": "(+3/+2)", "note": "+2 is never the stable charge. Its own record has further notes. In As_O(+3), As has left its site. HSE06's, DD-r²SCAN's, HISS's and r²SCAN's rest on an extended curve.", "DD-r²SCAN": 0.03, "HISS": 0.09}, {"member": "(+1/0)", "note": "HSE06's, DD-r²SCAN's, HISS's and r²SCAN's rest on an extended curve.", "r²SCAN": 0.02}, {"member": "(0/-1)", "HSE06": 0.0, "DD-r²SCAN": 0.03, "HISS": 0.02, "r²SCAN": 0.08}]}, {"quantity": "the classical barrier to capturing a hole, in eV, where the level is in the gap and the curves give one under 2.5", "methods_and_checks": ["DFT, in supercells of 120 to 224 sites, with the screened hybrid HSE06, r²SCAN with 1/ε∞ of exact exchange (DD-r²SCAN), the middle-range hybrid HISS and plain r²SCAN. Each has its own band edges and its own curves, along the line between the two charges' minima. A small v is a vacancy. These missed their lab check: half of 16 in HSE06 were 0.12 to 2.3 eV where the measured activation energy is under 0.09, so a high one doesn't show that the real capture is slow."], "members": [{"member": "(+4/+3)", "note": "+4 is never the stable charge. Its own record has further notes. In As_O(+4), As has left its site. In As_O(+3), As has left its site.", "HSE06": 0.06, "DD-r²SCAN": 0.0, "HISS": 0.0}, {"member": "(+3/+2)", "note": "+2 is never the stable charge. Its own record has further notes. In As_O(+3), As has left its site.", "HISS": 0.07}, {"member": "(+1/0)", "note": "HSE06's, DD-r²SCAN's, HISS's and r²SCAN's rest on an extended curve.", "r²SCAN": 0.0}, {"member": "(0/-1)", "note": "HSE06's, DD-r²SCAN's, HISS's and r²SCAN's rest on an extended curve."}]}]}